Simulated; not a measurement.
{"material": "amorphous Zn₅₁In₃₃Mg₁₆ oxide", "family": "amorphous oxide semiconductors", "design": {"base": "Zn", "second": "Mg", "second_percent": 16, "third": "In", "third_percent": 33, "fourth": null, "fourth_percent": 0}, "nominal_atomic_percent": {"In": 15.24, "Mg": 7.39, "O": 53.81, "Zn": 23.56}, "method": "One cell of this glass, which learned potentials quenched from the melt and DFT then relaxed. One cell's values scatter about the glass's. Springs kept the hot anions from pairing. So fast a quench leaves more disorder than a real glass has, and the composition may really crystallise or unmix. VASP then calculated the cells in r²SCAN+rVV10 at one k-point, without spin. A cell counts as relaxed if no force is over 0.15 eV/Å. A learned potential proposes how the ions follow a strain or a field, and directions in which it slides are pinned. That can leave one cell's modulus a fifth too high. The moduli are Voigt's averages, an upper bound. Neighbours are counted within 1.32 times the cation's usual distance to its three nearest anions, and their means are over the cations. The mean bond length averages each kind of bond's median. The formation energy is from the elements' crystals and molecules, whose runs had their own cutoff and k-meshes, with no correction. The electrons' responses are plain r²SCAN's. The spectrum is of independent electrons on a finer mesh, with the empty bands raised by HSE06's shift. Tauc's line is fitted where α is 30,000 to 200,000 per cm, and no gap is given where it ends well below the cells' lowest transitions. The index is at 633 nm, from ε∞ in a finite field, with that spectrum's dispersion.", "check_against_measurements": {"summary": "Against measurements on dense films and bulk glasses of oxides and oxynitrides, this method's mean error, and its root-mean-square error in a change, were: density 1% low and 5% (45 cases); Young's modulus 18% low and 21% (29 cases); index 1% high and 3% (34 cases); dielectric constant κ 3% low and 37% (76 cases); Tauc gap 13% low and 23% (31 cases, and 1 with no value). Over amorphous materials of all sorts, they were 1% high and 2% for 50 bond lengths, and 1% high and 13% for 53 coordination numbers. No formation energy or thermal conductivity was compared.", "properties": {"density": {"bar": "met", "least_change_taken_as_resolved": "12%"}, "Young's modulus": {"bar": "missed, with an error in a change of 21% (23% among films), against a bar of 11% and 64% for predicting no change", "least_change_taken_as_resolved": "26%"}, "refractive index": {"bar": "missed, with an error in a change of 4.1% among films, against a bar of 3.5% and 19% for predicting no change", "least_change_taken_as_resolved": "7%"}, "dielectric constant κ": {"bar": "missed, with an error in a change of 37% (45% among films), against a bar of 15% and 90% for predicting no change", "least_change_taken_as_resolved": "57%"}, "mean bond length": {"bar": "missed, with an error in a change of 2.7% among films, against a bar of 2% and 22% for predicting no change", "least_change_taken_as_resolved": "4%"}, "mean coordination number": {"bar": "missed, with an error in a change of 13% (15% among films), against a bar of 10% and 69% for predicting no change", "least_change_taken_as_resolved": "17%"}}}, "atoms_in_the_cell": {"In": 14, "Mg": 8, "O": 52, "Zn": 23}, "density_g_per_cm3": 5.661, "youngs_modulus_gpa": 92.094, "mean_coordination": 4.6, "mean_bond_length_angstrom": 2.044, "formation_energy_ev_per_atom": -1.829, "bulk_modulus_gpa": 93.533, "shear_modulus_gpa": 34.469, "failures": [], "structure_from_the_learned_potential": {"cubic_cell_side_angstrom": 10.706, "positions_angstrom": {"In": [[7.058, 7.483, 2.363], [3.808, 0.111, 5.037], [1.052, 0.167, 3.065], [6.045, 10.034, 10.63], [7.905, 1.656, 9.981], [10.526, 5.87, 3.4], [8.237, 7.764, 9.718], [1.684, 8.273, 5.253], [7.331, 2.489, 6.696], [5.39, 3.714, 9.139], [2.021, 2.419, 6.066], [2.615, 3.383, 2.975], [9.524, 7.494, 6.634], [0.178, 2.817, 0.754]], "Mg": [[4.42, 1.139, 8.287], [6.287, 7.784, 5.257], [4.204, 9.201, 2.476], [5.161, 5.871, 7.127], [2.693, 4.513, 9.327], [0.033, 2.59, 8.31], [10.011, 4.63, 6.333], [9.927, 0.471, 5.558]], "O": [[9.076, 4.537, 4.523], [7.222, 3.604, 10.196], [0.356, 6.404, 5.36], [6.576, 4.56, 7.618], [10.133, 8.428, 10.203], [10.387, 10.19, 1.6], [9.86, 1.221, 3.732], [9.125, 7.193, 2.414], [9.719, 5.835, 7.879], [6.754, 5.302, 2.331], [6.294, 1.773, 8.394], [3.64, 2.493, 9.512], [3.8, 4.526, 7.574], [4.587, 10.092, 9.076], [3.953, 1.69, 6.484], [8.988, 2.979, 1.555], [5.714, 5.871, 5.243], [7.73, 10.264, 9.405], [3.424, 5.416, 2.474], [4.972, 7.311, 8.344], [0.525, 1.141, 6.937], [0.557, 8.462, 7.296], [4.447, 5.123, 10.43], [4.425, 2.851, 1.908], [1.582, 9.929, 9.518], [1.026, 3.951, 6.967], [0.042, 9.547, 4.694], [8.04, 0.488, 6.111], [4.331, 10.7, 1.049], [7.102, 0.84, 1.114], [8.817, 5.803, 10.38], [3.193, 6.915, 5.661], [10.007, 1.483, 9.887], [1.754, 1.702, 1.529], [8.202, 7.532, 5.039], [7.874, 8.094, 7.752], [2.653, 9.52, 3.656], [5.782, 9.506, 6.141], [5.292, 0.177, 3.65], [2.238, 1.497, 4.216], [3.716, 8.073, 0.783], [6.59, 8.005, 0.335], [0.609, 4.034, 2.643], [1.738, 6.351, 9.952], [1.089, 7.227, 2.402], [2.889, 9.692, 6.543], [5.339, 7.89, 3.432], [0.829, 3.788, 9.767], [3.021, 4.018, 4.928], [9.071, 3.21, 7.498], [6.359, 3.045, 4.975], [7.756, 9.598, 3.134]], "Zn": [[4.158, 6.302, 4.047], [2.456, 6.605, 1.194], [4.782, 7.051, 10.185], [3.191, 9.606, 10.424], [2.275, 5.348, 6.288], [3.425, 1.72, 0.525], [10.536, 10.393, 10.322], [1.362, 10.26, 7.612], [9.587, 3.059, 3.424], [4.689, 3.527, 5.799], [4.394, 8.853, 7.482], [8.693, 0.382, 2.255], [8.009, 4.578, 1.005], [8.198, 4.757, 8.648], [7.092, 4.807, 4.35], [5.608, 1.405, 2.254], [6.878, 10.491, 4.668], [1.07, 7.949, 9.112], [10.65, 5.556, 9.633], [7.258, 9.935, 7.5], [10.511, 8.183, 1.384], [9.264, 8.648, 3.882], [5.026, 4.711, 1.56]]}}, "structure_relaxed_by_dft": {"cubic_cell_side_angstrom": 10.667, "positions_angstrom": {"In": [[7.037, 7.456, 2.36], [3.832, 0.107, 5.034], [1.063, 0.167, 3.063], [6.029, 9.988, 10.603], [7.869, 1.651, 9.917], [10.489, 5.849, 3.393], [8.193, 7.748, 9.652], [1.693, 8.255, 5.243], [7.301, 2.478, 6.644], [5.342, 3.687, 9.086], [2.05, 2.429, 6.074], [2.6, 3.361, 2.975], [9.491, 7.482, 6.585], [0.164, 2.802, 0.769]], "Mg": [[4.409, 1.108, 8.245], [6.255, 7.741, 5.252], [4.201, 9.182, 2.48], [5.118, 5.845, 7.105], [2.658, 4.504, 9.289], [0.031, 2.586, 8.292], [9.973, 4.611, 6.331], [9.899, 0.474, 5.553]], "O": [[9.053, 4.53, 4.529], [7.158, 3.588, 10.159], [0.382, 6.376, 5.351], [6.534, 4.515, 7.558], [10.093, 8.387, 10.152], [10.367, 10.146, 1.6], [9.833, 1.207, 3.722], [9.099, 7.144, 2.384], [9.666, 5.833, 7.849], [6.725, 5.287, 2.326], [6.281, 1.732, 8.346], [3.609, 2.458, 9.46], [3.76, 4.513, 7.556], [4.584, 10.037, 9.046], [3.989, 1.708, 6.452], [8.934, 2.955, 1.566], [5.683, 5.819, 5.228], [7.724, 10.201, 9.381], [3.397, 5.382, 2.463], [4.99, 7.279, 8.325], [0.528, 1.159, 6.919], [0.558, 8.438, 7.267], [4.412, 5.093, 10.389], [4.408, 2.845, 1.913], [1.572, 9.902, 9.497], [1.017, 3.942, 6.972], [0.036, 9.509, 4.696], [8.013, 0.486, 6.081], [4.315, 10.662, 1.048], [7.08, 0.848, 1.091], [8.761, 5.782, 10.334], [3.212, 6.915, 5.666], [9.965, 1.483, 9.856], [1.749, 1.703, 1.541], [8.165, 7.487, 4.986], [7.83, 8.077, 7.681], [2.652, 9.486, 3.658], [5.735, 9.481, 6.097], [5.282, 0.164, 3.616], [2.237, 1.494, 4.225], [3.709, 8.044, 0.796], [6.566, 7.959, 0.334], [0.597, 4.019, 2.643], [1.73, 6.331, 9.916], [1.096, 7.211, 2.42], [2.877, 9.68, 6.537], [5.321, 7.857, 3.431], [0.813, 3.782, 9.75], [3.01, 4.027, 4.914], [9.023, 3.194, 7.499], [6.366, 3.003, 4.89], [7.732, 9.557, 3.084]], "Zn": [[4.131, 6.277, 4.025], [2.447, 6.579, 1.194], [4.77, 7.017, 10.166], [3.176, 9.577, 10.401], [2.245, 5.353, 6.266], [3.419, 1.711, 0.524], [10.472, 10.347, 10.28], [1.345, 10.241, 7.596], [9.542, 3.042, 3.438], [4.711, 3.55, 5.723], [4.361, 8.802, 7.46], [8.669, 0.403, 2.231], [7.964, 4.554, 0.998], [8.145, 4.745, 8.618], [7.077, 4.792, 4.316], [5.61, 1.42, 2.254], [6.874, 10.439, 4.628], [1.083, 7.923, 9.071], [10.596, 5.55, 9.607], [7.205, 9.921, 7.475], [10.485, 8.137, 1.362], [9.245, 8.621, 3.836], [5.009, 4.695, 1.551]]}}, "run_times": ["melt and quench on the learned potential PET-MAD-S 1.6 (with VASP's single points, to correct its pressure), 6 runs (97 to 104 atoms): 2,052 to 4,378 s each on 16 vCPUs (AMD EPYC, Intel Xeon).", "r²SCAN+rVV10 relaxation in VASP, 6 runs (97 to 104 atoms): 687 to 3,863 s each on 16 vCPUs (AMD EPYC).", "r²SCAN response to a field in VASP, 4 runs (97 to 104 atoms): 1,454 to 2,510 s each on 16 vCPUs (AMD EPYC, Intel Xeon).", "r²SCAN+rVV10 force constants in VASP, 4 runs (97 to 104 atoms): 1,310 to 1,430 s each on 16 vCPUs (AMD EPYC, Intel Xeon).", "r²SCAN+rVV10 elastic constants in VASP, 6 runs (97 to 104 atoms): 2,277 to 2,751 s each on 16 vCPUs (AMD EPYC, Intel Xeon).", "HSE06 levels in VASP, 4 runs (97 to 104 atoms): 209 to 596 s each on 16 vCPUs (AMD EPYC, Intel Xeon).", "r²SCAN optical spectrum in VASP, 4 runs (97 to 104 atoms): 1,601 to 2,584 s each on 16 vCPUs (AMD EPYC, Intel Xeon)."]}